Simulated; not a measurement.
{"title": "SbH₃(g) → SbH₂* + H*, at neighbouring atoms of two dimers in one row (bare Ge and bare Ge) on Ge(001)-2×1", "sort": "dissociative adsorption", "process": "epitaxy on Ge from the vapour, or its doping, pretreatment or contamination", "equation": "SbH₃(g) → SbH₂* + H*", "surface": "Ge(001)-2×1: rows of dimers, eight to a cell. It is clean. The site is neighbouring atoms of two dimers in one row (Ge and Ge), which are bare. In the equation, * marks a group on the surface.", "molecules": ["stibine"], "series": [{"series": "dissociative adsorption, as the reaction changes (crystal: Ge; face: (001)-2×1; cover of the other sites: none; at neighbouring atoms of two dimers in one row (bare Ge and bare Ge))", "what_changes": "the reaction", "here": "SbH₃(g) → SbH₂* + H*"}, {"series": "dissociative adsorption, as the crystal changes (reaction: SbH₃(g) → SbH₂* + H*; face: (001)-2×1; cover of the other sites: none; site: neighbouring atoms of two dimers in one row)", "what_changes": "the crystal", "here": "Ge, at neighbouring atoms of two dimers in one row (bare Ge and bare Ge)"}, {"series": "dissociative adsorption, as the site changes (reaction: SbH₃(g) → SbH₂* + H*; crystal: Ge; face: (001)-2×1; cover of the other sites: none)", "what_changes": "the site", "here": "at neighbouring atoms of two dimers in one row (bare Ge and bare Ge)"}, {"series": "dissociative adsorption, as the site's atoms change (reaction: SbH₃(g) → SbH₂* + H*; crystal: Ge; face: (001)-2×1; cover of the other sites: none; site: neighbouring atoms of two dimers in one row)", "what_changes": "the site's atoms", "here": "at neighbouring atoms of two dimers in one row (bare Ge and bare Ge)"}], "method": {"slab": "The slab has 7 atomic layers, and was built at the bulk's r²SCAN+rVV10 lattice constants. Its lowest two layers are held, as is the underside's ending of H. The top's reconstruction and cover were chosen, and weren't tested against others. For this record DFT relaxed all but the 64 held atoms of the slab's 144 (Ge₁₁₂H₃₂), in a periodic cell of 16.00 by 16.00 Å at 90° (2.56 nm²) that is 25 Å high.", "dft": "Plane-wave PAW DFT in our DFT code, with a cutoff of 510 eV (around which the plane waves fade out), the single k-point (0.25, 0.25), Gaussian smearing of 0.02 eV and a dipole correction. Each gas is one molecule in a box, at the same cutoff. Structures were converged on r²SCAN+rVV10's own forces, to 0.03 eV/Å unless a doubt says otherwise, by our optimiser, in which a learned potential only chooses the next point. Each energy is then a single point with a search for lower electronic states, magnetic ones included. The values in HSE06-D3(BJ), rev-vdW-DF2 and RPBE are such single points on r²SCAN+rVV10's structures, and not those methods' own minima or saddles. RPBE has no dispersion term, so can put a state that dispersion binds, as it does a large adsorbed molecule, far too high.", "search": "Paths were searched with the potential PET-MAD (PET-MAD-S 1.6, learned from r²SCAN without spin), with D3(BJ) added. From 2 choices of reacting atoms it relaxed 112 poses with the bonds half made, tried to climb from 16 of them to saddles, and drove the bonds from 10 other starts, and found 9 paths, repeats included. One of the lowest paths was then tried in DFT. Each saddle has a negative curvature in DFT, and was followed down on both sides. A lower path, or another reaction altogether, may exist. Any barrier between the gas and the path's start wasn't searched for in DFT.", "zero_point_terms": "They are harmonic, from the vibrations of 11 atoms at and around the reacting bonds, with all the others held. Each is for r²SCAN+rVV10's own states, and needn't suit a method whose value is between others.", "warnings": "The optimiser's points go through the program's interface for dynamics, which can warn of a trajectory's energy whenever the search jumps to an unrelated structure. A real change of electronic state at a given structure shows against its single point, and is then listed as a doubt."}, "known_errors": ["This sort of step missed our check against measurements. Against 3 measured activation energies of hydrides' and HCl's sticking on Si(001) and Ge(001), with zero-point terms added and the lowest of our mechanisms for each, r²SCAN+rVV10 was off by 0.33 eV on average (98% of their mean size), and too low in each. On the same structures the error was 0.26 eV (77%) in HSE06-D3(BJ), 0.21 eV (62%) in rev-vdW-DF2, 0.19 eV (57%) in RPBE. An apparent activation energy of sticking is only a rough measure of the saddle's energy from the gas.", "In 94 random steps of this kind, a second search with two to four times the tries found a path more than 0.1 eV lower, or one with no barrier, in 6, where barriers averaged 1.0 eV. Six slower ones hadn't ended, and neither search can find a mechanism that wasn't among its routes.", "On our structures, mostly of non-metals, VASP's single points repeated 133 of r²SCAN+rVV10's barriers to 0.008 eV on average (1% of their mean size), and 159 reaction energies to 0.012 eV (1%). A finer k-mesh moved such values by under 0.01 eV on average (under 1%), and by 0.17 eV at most.", "Energies are electronic ones, extrapolated to no smearing, with no zero-point, thermal or entropy terms and no spin–orbit coupling. They hold for this slab and coverage, and the slab's size wasn't varied for this case."], "doubts": ["Some of these results are doubtful; see the notes after them."], "reacting_bonds": {"site_and_mechanism": "SbH₂ goes to a surface Ge atom and H to the other", "bonds_to_form": ["Sb145–Ge11", "H146–Ge15"], "bonds_to_break": ["Sb145–H146"]}, "outcome": "One saddle was found on the path.", "values": [{"quantity": "barrier", "definition": "The energy of the saddle less that of the path's start.", "eV": {"r²SCAN+rVV10": 0.32, "HSE06-D3(BJ)": 0.38, "rev-vdW-DF2": 0.35, "RPBE": 0.38}, "agreement": "The slab's 3 methods with dispersion span 0.06 eV, or 19% of r²SCAN+rVV10's value.", "zero_point_term_to_add_eV": {"r²SCAN+rVV10": -0.08}}, {"quantity": "saddle's energy from the gas", "definition": "The energy of the saddle less that of the reactants apart. It's negative where the saddle lies below the gas's level.", "eV": {"r²SCAN+rVV10": -0.51, "HSE06-D3(BJ)": -0.66, "rev-vdW-DF2": -0.29, "RPBE": 0.2}, "agreement": "The slab's 3 methods with dispersion agree on the sign, and span 0.37 eV, or 73% of r²SCAN+rVV10's value. RPBE, without dispersion, has the opposite sign to r²SCAN+rVV10.", "zero_point_term_to_add_eV": {"r²SCAN+rVV10": -0.03}}, {"quantity": "reverse barrier", "definition": "The energy of the saddle less that of the path's end.", "eV": {"r²SCAN+rVV10": 1.24, "HSE06-D3(BJ)": 1.2, "rev-vdW-DF2": 1.11, "RPBE": 1.14}, "agreement": "The slab's 3 methods with dispersion span 0.13 eV, or 10% of r²SCAN+rVV10's value.", "zero_point_term_to_add_eV": {"r²SCAN+rVV10": -0.09}}, {"quantity": "adsorption energy", "definition": "The energy of the path's start less that of the reactants apart. It's negative where the gas binds. In that state Ge11–Sb145 formed already, though none of the step's bonds has parted. Only places near the reacting sites were searched.", "eV": {"r²SCAN+rVV10": -0.83, "HSE06-D3(BJ)": -1.03, "rev-vdW-DF2": -0.64, "RPBE": -0.18}, "agreement": "The slab's 3 methods with dispersion agree on the sign, and span 0.39 eV, or 47% of r²SCAN+rVV10's value. RPBE, without dispersion, has the same sign as r²SCAN+rVV10.", "zero_point_term_to_add_eV": {"r²SCAN+rVV10": 0.05}}, {"quantity": "reaction energy", "definition": "The energy of the path's end less that of the reactants apart. It's negative where the step releases energy. The product is the minimum in which this path ends, and may not be the lowest.", "eV": {"r²SCAN+rVV10": -1.75, "HSE06-D3(BJ)": -1.85, "rev-vdW-DF2": -1.4, "RPBE": -0.94}, "agreement": "The slab's 3 methods with dispersion agree on the sign, and span 0.45 eV, or 26% of r²SCAN+rVV10's value. RPBE, without dispersion, has the same sign as r²SCAN+rVV10.", "zero_point_term_to_add_eV": {"r²SCAN+rVV10": 0.06}}], "rate_constants": {"about": "log₁₀ of rates in s⁻¹ over one saddle at one site, by harmonic transition-state theory. Each takes its method's energies, and r²SCAN+rVV10's quantum vibrations of the atoms that the zero-point terms cover, with those under 50 cm⁻¹ raised to that. The spread is that of the methods with dispersion. It isn't the whole error, since tunnelling, other paths, anharmonic motion and the other atoms' entropy are left out. None is given where a barrier is too low for the theory, or from a molecule that the method binds by under 3kT. They haven't been checked against measurements, and aren't rates of growth or etching.", "tables": [{"of": "From the gas over the saddle. It's for a free site and an ideal gas at 1 Torr, and holds while adsorbed molecules mostly desorb again. None is given where they would mostly fill the site.", "rates": [{"celsius": 300, "log10_per_second": {"r²SCAN+rVV10": null, "HSE06-D3(BJ)": null, "rev-vdW-DF2": 4.3, "RPBE": 0.0}}, {"celsius": 400, "log10_per_second": {"r²SCAN+rVV10": null, "HSE06-D3(BJ)": null, "rev-vdW-DF2": 4.0, "RPBE": 0.3}}, {"celsius": 500, "log10_per_second": {"r²SCAN+rVV10": null, "HSE06-D3(BJ)": null, "rev-vdW-DF2": 3.8, "RPBE": 0.6}}]}, {"of": "From the path's start over the saddle. The molecule can desorb instead, so this doesn't rank gases by how readily they react.", "rates": [{"celsius": 300, "log10_per_second": {"r²SCAN+rVV10": 9.9, "HSE06-D3(BJ)": 9.4, "rev-vdW-DF2": 9.7, "RPBE": null}, "spread_in_decades": 0.5}, {"celsius": 400, "log10_per_second": {"r²SCAN+rVV10": 10.3, "HSE06-D3(BJ)": 9.8, "rev-vdW-DF2": 10.1, "RPBE": null}, "spread_in_decades": 0.5}, {"celsius": 500, "log10_per_second": {"r²SCAN+rVV10": 10.5, "HSE06-D3(BJ)": 10.1, "rev-vdW-DF2": 10.3, "RPBE": null}, "spread_in_decades": 0.4}]}, {"of": "Backwards from the path's end over the saddle.", "rates": [{"celsius": 300, "log10_per_second": {"r²SCAN+rVV10": 2.6, "HSE06-D3(BJ)": 2.9, "rev-vdW-DF2": 3.7, "RPBE": 3.4}, "spread_in_decades": 1.1}, {"celsius": 400, "log10_per_second": {"r²SCAN+rVV10": 4.1, "HSE06-D3(BJ)": 4.4, "rev-vdW-DF2": 5.1, "RPBE": 4.9}, "spread_in_decades": 1.0}, {"celsius": 500, "log10_per_second": {"r²SCAN+rVV10": 5.3, "HSE06-D3(BJ)": 5.5, "rev-vdW-DF2": 6.1, "RPBE": 5.9}, "spread_in_decades": 0.8}]}]}, "states": {"about": "All of these are r²SCAN+rVV10's, unless a key names another method. An atom's number is its place in the cell, and a bonded neighbour is any atom within about 1.3 times the sum of the covalent radii, which at a saddle can be a mere contact. Energies count from the surface before the step, with any arriving gas far away. An imaginary wavenumber is from DFT's curvature along a direction that the optimiser's model gave, so its size is a lower limit. Stiff vibrations are the harmonic ones above 1300 cm⁻¹, of the atoms around the reacting bonds alone. Bader's charges are left out where their basins were doubtful, and on a slab with covalent bonds between like atoms, where their signs can mislead. Löwdin's are on another scale, and are too positive by the electrons that their orbitals miss, as their mean shows. A slab's gap and edges are those of the whole thin slab at its k-points, surface states and underside included, so they aren't the material's own. Those points omit Γ, so they can overstate even the slab's gap, and serve only to compare states. Where a molecule has no bound empty level, its LUMO is a state of its box. The dipole is the whole cell's, and is positive where its positive end is on top.", "in_order": [{"state": "the surface before the step", "is": "a minimum", "bonded_neighbours_Å": {"Ge11": "Ge27 2.44, Ge23 2.44, Ge12 2.53", "Ge15": "Ge27 2.53, Ge31 2.53, Ge16 2.53"}, "loewdin_charges_e": {"Ge11": 0.2, "Ge15": -0.09, "mean of all atoms": 0.03}, "gap_eV": {"r²SCAN+rVV10": 0.72, "HSE06-D3(BJ)": 1.07}, "band_edges_from_the_vacuum_eV": {"r²SCAN+rVV10": {"highest_filled": -5.14, "lowest_empty": -4.41}, "HSE06-D3(BJ)": {"highest_filled": -5.23, "lowest_empty": -4.15}}, "dipole_e_Å": -0.1}, {"state": "the arriving gas", "is": "a molecule of SbH₃", "lengths_Å": {"Sb145–H146": 1.71}, "stiff_vibrations_per_cm": [1952, 1958, 1958], "bonded_neighbours_Å": {"Sb145": "H148 1.71, H147 1.71, H146 1.71", "H146": "Sb145 1.71"}, "loewdin_charges_e": {"Sb145": 0.31, "H146": -0.06, "mean of all atoms": 0.04}, "homo_lumo_gap_eV": {"r²SCAN+rVV10": 6.06, "HSE06-D3(BJ)": 6.45}}, {"state": "the path's start", "is": "a minimum", "energy_eV": -0.83, "lengths_Å": {"Sb145–Ge11": 2.7, "H146–Ge15": 4.03, "Sb145–H146": 1.69}, "stiff_vibrations_per_cm": [1872, 2001, 2013], "bonded_neighbours_Å": {"Ge11": "Ge27 2.48, Ge23 2.48, Ge12 2.59, Sb145 2.70", "Ge15": "Ge16 2.52, Ge31 2.52, Ge27 2.52", "Sb145": "H147 1.69, H146 1.69, H148 1.71, Ge11 2.70", "H146": "Sb145 1.69"}, "loewdin_charges_e": {"Ge11": 0.0, "Ge15": -0.15, "Sb145": 0.68, "H146": -0.02, "mean of all atoms": 0.03}, "gap_eV": {"r²SCAN+rVV10": 0.73, "HSE06-D3(BJ)": 1.08}, "dipole_e_Å": 0.32}, {"state": "the saddle", "is": "a saddle", "energy_eV": -0.51, "lengths_Å": {"Sb145–Ge11": 2.65, "H146–Ge15": 1.97, "Sb145–H146": 1.91}, "angles_deg": {"H146–Sb145–Ge11": 95, "Sb145–H146–Ge15": 141}, "imaginary_wavenumber_per_cm": 627, "stiff_vibrations_per_cm": [1915, 1948], "bonded_neighbours_Å": {"Ge11": "Ge23 2.47, Ge27 2.49, Ge12 2.59, Sb145 2.65", "Ge15": "Ge31 2.50, Ge16 2.51, Ge27 2.51", "Sb145": "H147 1.70, H148 1.70, H146 1.91, Ge11 2.65", "H146": "Sb145 1.91"}, "loewdin_charges_e": {"Ge11": -0.03, "Ge15": -0.11, "Sb145": 0.53, "H146": 0.0, "mean of all atoms": 0.03}, "gap_eV": {"r²SCAN+rVV10": 0.72, "HSE06-D3(BJ)": 1.07}, "dipole_e_Å": 0.21}, {"state": "the path's end", "is": "a minimum", "energy_eV": -1.75, "lengths_Å": {"Sb145–Ge11": 2.65, "H146–Ge15": 1.54, "Sb145–H146": 4.05}, "stiff_vibrations_per_cm": [1861, 1917, 2052], "bonded_neighbours_Å": {"Ge11": "Ge27 2.46, Ge23 2.47, Ge12 2.59, Sb145 2.65", "Ge15": "H146 1.54, Ge31 2.45, Ge27 2.45, Ge16 2.50", "Sb145": "H147 1.72, H148 1.72, Ge11 2.65", "H146": "Ge15 1.54"}, "loewdin_charges_e": {"Ge11": -0.02, "Ge15": 0.1, "Sb145": 0.24, "H146": -0.01, "mean of all atoms": 0.03}, "gap_eV": {"r²SCAN+rVV10": 0.73, "HSE06-D3(BJ)": 1.07}, "dipole_e_Å": -0.09}]}, "structures": {"about": "Positions in Å of the reacting groups and the atoms that hold them, with the vacuum along +z. The slab is periodic in its plane, so two bonded atoms may be printed a cell apart. The minima and saddles are r²SCAN+rVV10's.", "the path's start": "Ge11 8.89 8.00 15.08; Ge12 11.38 8.00 15.79; Ge15 8.61 11.98 15.71; Ge16 11.00 11.99 14.90; Ge23 8.11 5.87 14.08; Ge27 8.11 10.13 14.08; Ge31 8.09 13.87 14.13; Sb145 7.47 8.01 17.37; H146 7.65 9.25 18.52; H147 7.55 6.69 18.42; H148 5.78 8.09 17.15", "the saddle": "Ge11 8.86 7.99 15.17; Ge12 11.37 8.01 15.79; Ge15 8.65 11.95 15.57; Ge16 11.06 11.99 14.89; Ge23 8.09 5.89 14.13; Ge27 8.14 10.06 13.99; Ge31 8.06 13.91 14.13; Sb145 7.65 8.90 17.34; H146 8.07 10.74 17.02; H147 7.87 8.24 18.89; H148 5.96 8.71 17.18", "the path's end": "Ge11 8.80 7.97 15.38; Ge12 11.35 7.99 15.79; Ge15 8.72 11.98 15.26; Ge16 11.19 11.98 14.88; Ge23 8.12 5.95 14.14; Ge27 8.08 9.93 14.08; Ge31 8.06 14.01 14.06; Sb145 7.55 8.19 17.71; H146 8.40 12.03 16.76; H147 7.68 6.50 18.00; H148 6.02 7.97 16.94"}, "notes_on_the_results": {"doubts": ["One of the potential's lowest adsorbed complexes reacted as DFT relaxed it, by this step or another, so there may be a way with no barrier, or a deeper well before the saddle."]}, "run_times": ["relaxations with the learned potential PET-MAD and D3(BJ) (144 atoms): 27 s on 8 vCPUs (AMD EPYC).", "r²SCAN+rVV10 relaxation in our DFT code, with the learned potential PET-MAD choosing the steps, 7 runs (144 to 150 atoms): 69 to 1,492 s each on 16 vCPUs (AMD EPYC, Intel Xeon).", "r²SCAN+rVV10 single point in our DFT code, with a search for lower electronic states, 8 runs (144 to 148 atoms): 153 to 823 s each on 16 vCPUs (AMD EPYC, Intel Xeon).", "search for the step's paths with the learned potential PET-MAD and D3(BJ) (148 atoms): 3,459 s on 16 vCPUs (AMD EPYC).", "r²SCAN+rVV10 relaxation of a molecule in our DFT code, with the learned potential PET-MAD choosing the steps (4 atoms): 17 s on 8 vCPUs (AMD EPYC).", "r²SCAN+rVV10 single point of a molecule in our DFT code, with a search for lower electronic states (4 atoms): 16 s on 8 vCPUs (AMD EPYC).", "r²SCAN+rVV10 search for saddles and their ends in our DFT code, with the learned potential PET-MAD choosing the steps (148 atoms): 1,297 s on 16 vCPUs (Intel Xeon).", "rev-vdW-DF2 single point of a molecule in our DFT code, with a search for lower electronic states (4 atoms): 13 s on 8 vCPUs (AMD EPYC).", "RPBE single point of a molecule in our DFT code, with a search for lower electronic states (4 atoms): 8 s on 8 vCPUs (AMD EPYC).", "HSE06-D3(BJ) single point of a molecule in our DFT code, with a search for lower electronic states (4 atoms): 15 s on 8 vCPUs (AMD EPYC).", "rev-vdW-DF2 single point in our DFT code, with a search for lower electronic states (144 atoms): 121 s on 16 vCPUs (AMD EPYC).", "RPBE single point in our DFT code, with a search for lower electronic states (144 atoms): 123 s on 16 vCPUs (AMD EPYC).", "HSE06-D3(BJ) single point in our DFT code, with a search for lower electronic states (144 atoms): 33 s on one H200.", "rev-vdW-DF2 single points on 3 structures in our DFT code, with a search for lower electronic states (148 atoms): 1,290 s on 16 vCPUs (Intel Xeon).", "RPBE single points on 3 structures in our DFT code, with a search for lower electronic states (148 atoms): 414 s on 16 vCPUs (AMD EPYC).", "HSE06-D3(BJ) single points on 3 structures in our DFT code, with a search for lower electronic states (148 atoms): 109 s on one H100.", "r²SCAN+rVV10 force constants by finite differences in our DFT code, 4 runs (144 to 148 atoms): 932 to 3,097 s each on 16 vCPUs (AMD EPYC, AMD EPYC 9755).", "r²SCAN+rVV10 force constants by finite differences in our DFT code (4 atoms): 52 s on 8 vCPUs (AMD EPYC)."]}